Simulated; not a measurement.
{"material": "amorphous Zr₀.₈Ba₀.₂O₁.₈ on GaN", "family": "amorphous insulators on GaN and silicon carbide", "design": {"channel": "GaN", "host": "Zr", "guest": "Ba", "share": 0.2, "nitrogen": 0}, "what": "one cell of amorphous Zr₀.₈Ba₀.₂O₁.₈", "formula": "Ba7Zr28O63", "method": "Quenched from the melt with the learned potential PET-MAD, which also gave the vibrations, and relaxed with its cell in r²SCAN (our DFT code). The gap with vibrations is from one snapshot, so its difference from the gap at rest is noisy. A gap is at Γ. It passes over one filled level for every 20 anions, and up to as many empty ones that are spread over fewer than ten atoms. The optical permittivity is from r²SCAN in VASP.", "check_against_measurements": {"summary": "Barriers for holes were compared with 18 photoemission values from three groups, mostly of simple oxides on GaN. A change of insulator within one group's values was 0.63 eV off, against 1.03 eV for predicting no change, but among the metal oxides alone it was hardly better than predicting no change. Barriers for electrons failed the same check (1.6 eV off, no better than no change), and oxynitrides, the interface's own dipole and the other properties are unchecked.", "properties": {"barrier for holes": {"bar": "missed, with an error in a change of 0.63 eV, where 0.5 was allowed and predicting no change gives 1.03", "least_change_taken_as_resolved": "0.65 eV"}}, "failed": {"barrier for electrons": "an error in a change of 1.63 eV, against a bar of 0.50 and 1.60 for predicting no change"}}, "known_limit": "Against 12 measured cases on GaN and SiC, ten of this method's conduction edges were within about 0.8 eV, as often high as low. MgO's was about 3 eV too low, and that of an oxide of Al and Ti 1.5 eV too high. So a change in the barrier for electrons between insulators was no better than predicting none.", "caveats": ["By our own rule, a cell is partly crystallised if its cations' strongest Bragg peak is over half a perfect crystal's. Glassy ones have 0.15 to 0.4 of it, and some lie between.", "The hybrid's gaps of these glasses can miss those of real films by about 2 eV either way. Silica's is 9.9 eV against a measured 8.9 (Afanas'ev and Stesmans, 2000), and MgO's barriers on GaN are 2.3 eV for holes and 0.1 for electrons, against a measured 1.2 and 2.8 (Supardan and colleagues, 2019)."], "quench_ps": 14.1, "partly_crystallised": false, "density_g_cm3": 5.094, "optical_permittivity_zz": 3.911, "gap_ev": {"r2scan": 4.392, "hse06": 5.441, "dielectric_dependent_pbe0": 6.255, "dielectric_dependent_pbe0_with_vibrations": 6.097}, "cations": {"Ba": {"anions_around": 7.0, "median_bond_angstrom": 2.779}, "Zr": {"anions_around": 6.179, "median_bond_angstrom": 2.111}}, "largest_force_left_ev_angstrom": 0.054, "structure_from_learned_potential": {"lattice_angstrom": [[11.386, 0.0, 0.0], [0.0, 11.386, 0.0], [0.0, 0.0, 11.386]], "sites_fractional": [["O", 0.0565, 0.2049, 0.6258], ["Zr", 0.1041, 0.1351, 0.2731], ["Ba", 0.5889, 0.4524, 0.5646], ["O", 0.8393, 0.7347, 0.3523], ["Zr", 0.8201, 0.9103, 0.2982], ["Zr", 0.8251, 0.3711, 0.3484], ["O", 0.0377, 0.9555, 0.661], ["O", 0.8822, 0.9422, 0.4805], ["Zr", 0.9679, 0.6259, 0.4312], ["O", 0.315, 0.1486, 0.597], ["O", 0.2721, 0.4587, 0.2419], ["O", 0.0398, 0.1562, 0.0821], ["O", 0.3402, 0.5203, 0.8243], ["O", 0.6344, 0.5556, 0.2044], ["Zr", 0.9394, 0.3519, 0.6426], ["Zr", 0.5912, 0.1877, 0.2875], ["O", 0.8435, 0.0789, 0.0261], ["O", 0.3452, 0.4059, 0.5857], ["O", 0.956, 0.5072, 0.2844], ["Ba", 0.4238, 0.3085, 0.8146], ["O", 0.0744, 0.7623, 0.3769], ["Zr", 0.997, 0.6257, 0.7265], ["O", 0.9177, 0.4778, 0.7986], ["O", 0.2219, 0.3984, 0.9996], ["O", 0.8976, 0.2912, 0.4805], ["O", 0.5091, 0.3201, 0.2014], ["O", 0.313, 0.9872, 0.957], ["O", 0.4675, 0.8728, 0.0811], ["O", 0.7678, 0.3213, 0.6776], ["Zr", 0.8873, 0.2492, 0.087], ["O", 0.3364, 0.8738, 0.2588], ["Zr", 0.6231, 0.427, 0.0925], ["O", 0.7256, 0.5245, 0.9843], ["Zr", 0.4851, 0.0353, 0.9856], ["O", 0.9393, 0.2582, 0.8221], ["O", 0.2396, 0.867, 0.5306], ["O", 0.6047, 0.453, 0.7868], ["Zr", 0.2644, 0.5849, 0.978], ["Ba", 0.2445, 0.87, 0.7643], ["O", 0.6401, 0.9437, 0.9308], ["O", 0.9758, 0.2797, 0.2566], ["Zr", 0.0221, 0.105, 0.7733], ["Zr", 0.2087, 0.1298, 0.0078], ["O", 0.9586, 0.7432, 0.5788], ["Zr", 0.7565, 0.4036, 0.8444], ["Zr", 0.3493, 0.0026, 0.4932], ["O", 0.728, 0.2781, 0.9691], ["Zr", 0.0775, 0.3837, 0.8861], ["O", 0.1609, 0.2768, 0.4038], ["O", 0.8383, 0.0368, 0.7545], ["Zr", 0.7311, 0.085, 0.892], ["Zr", 0.2119, 0.2815, 0.5714], ["O", 0.7452, 0.3075, 0.1951], ["O", 0.9455, 0.5225, 0.5817], ["O", 0.4142, 0.6745, 0.6416], ["O", 0.4601, 0.0933, 0.363], ["Zr", 0.2867, 0.5538, 0.6703], ["Zr", 0.9982, 0.9597, 0.0764], ["O", 0.0937, 0.8147, 0.0426], ["Zr", 0.3491, 0.3482, 0.1275], ["O", 0.7048, 0.0482, 0.3227], ["O", 0.2262, 0.2274, 0.1806], ["Zr", 0.5258, 0.8017, 0.5818], ["O", 0.1007, 0.5732, 0.9018], ["Ba", 0.5704, 0.7144, 0.945], ["O", 0.3791, 0.1988, 0.0101], ["Zr", 0.272, 0.8425, 0.0906], ["Ba", 0.9345, 0.6428, 0.0644], ["O", 0.7702, 0.5225, 0.4213], ["Ba", 0.7398, 0.1188, 0.5458], ["Zr", 0.6793, 0.6577, 0.337], ["Zr", 0.8639, 0.8657, 0.6674], ["O", 0.5637, 0.6595, 0.4623], ["O", 0.1647, 0.2169, 0.8536], ["O", 0.4798, 0.8783, 0.4323], ["O", 0.55, 0.0767, 0.1437], ["Zr", 0.0718, 0.9049, 0.4795], ["O", 0.3326, 0.7403, 0.9331], ["O", 0.2561, 0.6684, 0.1356], ["Zr", 0.1163, 0.4156, 0.303], ["O", 0.1592, 0.6718, 0.6862], ["O", 0.8973, 0.752, 0.8002], ["O", 0.1697, 0.0413, 0.411], ["O", 0.6644, 0.2892, 0.4137], ["Ba", 0.2982, 0.679, 0.3655], ["O", 0.6907, 0.8385, 0.6371], ["O", 0.1297, 0.4125, 0.699], ["O", 0.0774, 0.0114, 0.9104], ["O", 0.4578, 0.4685, 0.0319], ["O", 0.9698, 0.0115, 0.2619], ["O", 0.8654, 0.854, 0.134], ["O", 0.1305, 0.529, 0.4331], ["Zr", 0.5049, 0.9296, 0.2531], ["O", 0.5656, 0.1411, 0.86], ["O", 0.6478, 0.8217, 0.2628], ["O", 0.9613, 0.3917, 0.0226], ["O", 0.4359, 0.9417, 0.6428], ["O", 0.1734, 0.0017, 0.1447]]}, "structure_after_r2scan": {"lattice_angstrom": [[11.167, -0.077, 0.004], [-0.077, 11.298, -0.297], [0.004, -0.297, 11.696]], "sites_fractional": [["O", 0.0498, 0.2075, 0.6266], ["Zr", 0.1061, 0.1305, 0.2717], ["Ba", 0.5954, 0.4578, 0.5701], ["O", 0.8425, 0.7334, 0.3511], ["Zr", 0.8191, 0.9056, 0.2958], ["Zr", 0.8211, 0.3772, 0.3445], ["O", 0.044, 0.9616, 0.6591], ["O", 0.8878, 0.9447, 0.4734], ["Zr", 0.9693, 0.6215, 0.4397], ["O", 0.3111, 0.1511, 0.594], ["O", 0.2705, 0.4684, 0.2439], ["O", 0.0359, 0.1488, 0.0851], ["O", 0.3495, 0.5302, 0.8341], ["O", 0.6937, 0.5147, 0.2256], ["Zr", 0.9367, 0.3563, 0.6429], ["Zr", 0.5854, 0.1921, 0.2868], ["O", 0.8374, 0.0743, 0.0162], ["O", 0.3481, 0.4088, 0.5945], ["O", 0.9593, 0.5043, 0.2881], ["Ba", 0.4142, 0.3058, 0.8207], ["O", 0.0751, 0.7566, 0.3734], ["Zr", 0.9969, 0.6308, 0.7357], ["O", 0.9107, 0.4796, 0.7993], ["O", 0.2234, 0.4132, 0.9952], ["O", 0.8978, 0.3096, 0.4779], ["O", 0.5043, 0.3244, 0.207], ["O", 0.3109, 0.9887, 0.959], ["O", 0.4683, 0.874, 0.0814], ["O", 0.7637, 0.317, 0.6788], ["Zr", 0.8858, 0.2423, 0.0889], ["O", 0.3375, 0.8807, 0.2581], ["Zr", 0.6354, 0.4099, 0.0944], ["O", 0.7246, 0.5216, 0.9897], ["Zr", 0.4855, 0.0333, 0.991], ["O", 0.933, 0.2607, 0.8238], ["O", 0.2462, 0.8634, 0.5252], ["O", 0.6054, 0.461, 0.7901], ["Zr", 0.2459, 0.6009, 0.9724], ["Ba", 0.2549, 0.8819, 0.7583], ["O", 0.631, 0.9373, 0.917], ["O", 0.9723, 0.2766, 0.2583], ["Zr", 0.0221, 0.1073, 0.7734], ["Zr", 0.2037, 0.1308, 0.0089], ["O", 0.9755, 0.7487, 0.5779], ["Zr", 0.7549, 0.4002, 0.8477], ["Zr", 0.3521, 0.0045, 0.4834], ["O", 0.7263, 0.2823, 0.9755], ["Zr", 0.0704, 0.3857, 0.8876], ["O", 0.1635, 0.2728, 0.4048], ["O", 0.8361, 0.0375, 0.7463], ["Zr", 0.7256, 0.0765, 0.8841], ["Zr", 0.2092, 0.2839, 0.5704], ["O", 0.7427, 0.2832, 0.1988], ["O", 0.9507, 0.5282, 0.5942], ["O", 0.4295, 0.6826, 0.6608], ["O", 0.4557, 0.097, 0.3619], ["Zr", 0.2974, 0.5597, 0.6823], ["Zr", 0.9919, 0.9546, 0.0709], ["O", 0.0904, 0.8108, 0.0432], ["Zr", 0.348, 0.3605, 0.1245], ["O", 0.6912, 0.0346, 0.3214], ["O", 0.2162, 0.2424, 0.1796], ["Zr", 0.5258, 0.8054, 0.5718], ["O", 0.0816, 0.5779, 0.9041], ["Ba", 0.5546, 0.6734, 0.9105], ["O", 0.375, 0.2041, 0.0148], ["Zr", 0.275, 0.8491, 0.092], ["Ba", 0.926, 0.6329, 0.0922], ["O", 0.7827, 0.5335, 0.4387], ["Ba", 0.7452, 0.1208, 0.5368], ["Zr", 0.6829, 0.6497, 0.3403], ["Zr", 0.8671, 0.8686, 0.6583], ["O", 0.5513, 0.6518, 0.4531], ["O", 0.1624, 0.2172, 0.8584], ["O", 0.4834, 0.8785, 0.4245], ["O", 0.5523, 0.0786, 0.1446], ["Zr", 0.0756, 0.8999, 0.4789], ["O", 0.3226, 0.7507, 0.93], ["O", 0.2607, 0.6727, 0.1306], ["Zr", 0.1181, 0.409, 0.3068], ["O", 0.1662, 0.675, 0.7046], ["O", 0.8867, 0.7603, 0.7874], ["O", 0.1695, 0.0351, 0.4048], ["O", 0.6637, 0.2945, 0.4135], ["Ba", 0.3, 0.681, 0.3556], ["O", 0.6949, 0.8387, 0.6148], ["O", 0.1321, 0.4131, 0.7082], ["O", 0.0708, 0.0109, 0.9067], ["O", 0.475, 0.4622, 0.0367], ["O", 0.963, 0.0143, 0.2533], ["O", 0.8579, 0.8505, 0.1312], ["O", 0.1313, 0.5261, 0.4395], ["Zr", 0.5136, 0.9273, 0.2505], ["O", 0.5612, 0.1429, 0.8687], ["O", 0.6446, 0.8021, 0.2581], ["O", 0.9609, 0.3873, 0.0277], ["O", 0.4439, 0.953, 0.6302], ["O", 0.1752, 0.0053, 0.1425]]}, "run_times": ["r²SCAN and HSE06 on the channel's crystal in our DFT code (4 atoms): 11 s on 16 vCPUs (Intel Xeon).", "melt, quench and vibrations of the glass with PET-MAD, 6 runs (98 atoms): 1,676 to 2,927 s each on 4 vCPUs (AMD EPYC).", "r²SCAN relaxation of the glass in our DFT code, 6 runs (98 atoms): 143 to 767 s each on 16 vCPUs (AMD EPYC, Intel Xeon).", "levels of the glass in our DFT code, once with HSE06 and twice with dielectric-dependent PBE0, 6 runs (98 atoms): 213 to 556 s each on 16 vCPUs (AMD EPYC, Intel Xeon).", "melt and quench of the insulator on the channel with PET-MAD, 10 runs (275 atoms): 570 to 2,862 s each on 16 vCPUs (AMD EPYC, Intel Xeon).", "r²SCAN relaxation of the stack in our DFT code, 10 runs (365 atoms): 287 to 977 s each on 16 vCPUs (AMD EPYC, Intel Xeon)."]}